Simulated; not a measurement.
{"material": "amorphous SiO₂/largely crystalline HfO₂ with an oxide layer of 75% Ge and 25% Ti", "family": "dipole layers between amorphous silica and largely crystalline hafnia", "design": {"dopant": "Ge", "codopant": "Ti", "share": 25}, "added_cations_1e14_per_cm2": {"Ge": 5.44, "Ti": 1.81}, "method": "Learned potentials made this structure. NEP89 quenched the two films, and PET-MAD relaxed them, and then, with every mass set to 25 u, melted the middle of the stack at 5000 K, held it at 3200 K for 4.5 ps, cooled it to 1400 K in 9 ps and then to 100 K, and relaxed it. r²SCAN at 500 eV (PAW, Γ point, dipole correction) then relaxed it for up to 12 steps, towards 0.12 eV/Å. Atoms tagged 0 stayed where the potentials put them, and those tagged 2 moved as one body. The undoped stacks' and crystalline oxides' values were calculated beforehand in the DFT code, with the same PAW files. A threshold shift is the vacuum step of a blank, which is the same stack with a layer of HfO₂, less this stack's.", "check_against_measurements": "This method missed its check: for six elements, differences between mean shifts were 0.32 V off, where 0.25 was allowed and predicting no change gives 0.44. That supports a large change's direction, and not its size. The other quantities are unchecked. No measured shift was compared for Ge. Measured with Ti alone, in other stacks: about +0.25 V for 1 nm of its oxide (Maeng et al., Applied Physics Letters 96, 082905, 2010).", "limits": "There is no silicon channel, gate metal or fixed charge, and the layer was put at the interface by hand. The potentials have no explicit long-range electrostatics. PET-MAD's energies favour large dipoles more than r²SCAN's do, so it probably exaggerates differences between layers. The slab's free faces can set its gap. The melt's height is fixed by an assumed volume for each oxide, which the added thickness mostly repeats.", "note": "This is one small glass. Its step scatters from glass to glass by 0.6 to 1.2 V, depending on the layer, so only the mean of many is a prediction. A state's shares are as the DFT code divides it among the atoms, and another division would give other shares.", "zero_of_the_shifts": "The blank only adds HfO₂ to HfO₂, which should shift nothing, yet its vacuum step lies 0.26 ± 0.05 V from that of the stack with no layer, for an unknown cause. So the zero of these shifts is unsure by about that much, and those from the blank were mostly more negative than the measured ones. This layer's mean shift is negative from the blank and positive from the stack with no layer, so the calculation doesn't show which way it moves a threshold.", "threshold_shift_of_all_cells_V": {"mean": -0.03, "standard_error": 0.064, "cells": 124, "mean_from_the_stack_with_no_layer": 0.237}, "r2SCAN": {"vacuum_step_hafnia_less_silica_eV": -1.824, "slab_gap_eV": 3.2, "highest_filled_state_shares": {"O": 0.95, "Si": 0.01, "Hf": 0.03, "Ge": 0.01, "Ti": 0.0}, "lowest_empty_state_shares": {"O": 0.19, "Si": 0.0, "Hf": 0.04, "Ge": 0.0, "Ti": 0.77}, "threshold_shift_V": 0.402, "largest_force_left_eV_per_angstrom": 0.108, "dopants": {"Ge": {"effective_coordination_number": 4.3, "oxygen_bond_angstrom": 1.789, "share_of_its_oxygens_on_Si": 0.26, "share_of_its_oxygens_on_Hf": 0.65}, "Ti": {"effective_coordination_number": 4.95, "oxygen_bond_angstrom": 1.922, "share_of_its_oxygens_on_Si": 0.36, "share_of_its_oxygens_on_Hf": 0.64}}, "Si_O_Si_bridges": 42, "oxygens_on_one_Si": 12, "O_O_bonds": 0}, "structure_from_the_learned_potentials": {"cell_angstrom": [10.5, 10.5, 29.0], "elements": "O O Si O O O O O O Si Si O Si Si Si O O O Si O O O Si O O O Si Si O O Si O O O Si O Si O O Si O O O O O Si O Si O Si Si O O Si Si Si O O O O O Si O O O O Si Si O O O O Hf Hf O Hf O O Hf O Hf O O Hf Hf O Hf O Hf O O O O O O Hf O O O O O Hf O Hf O O Hf Hf O O Hf O O O O O O O O O Hf O O O O Hf O O Hf Hf Hf O O Hf O Hf Hf O O O O O Hf O Ge Ti Ge O Ge O O O Ge O O O O O O Ti O Ge O Ge O O O O", "tags": "100001000111110101000100000111101001000111011101100111001001000100101010111212121111222121222211111122111121212122212122121122121111222222221122111111111111111111111111", "positions_angstrom": [[5.034, 4.267, 10.067], [2.27, 1.735, 8.342], [4.449, 5.534, 6.144], [8.019, 7.15, 5.152], [8.524, 3.012, 6.376], [0.018, 5.087, 10.456], [5.318, 6.712, 5.403], [0.569, 9.319, 8.592], [6.514, 10.289, 7.642], [3.093, 0.795, 9.418], [0.815, 7.865, 12.379], [5.951, 9.204, 9.821], [4.621, 2.671, 15.316], [1.686, 2.113, 11.478], [6.81, 8.898, 8.459], [3.031, 3.1, 15.426], [5.598, 1.404, 5.779], [8.349, 8.976, 9.056], [6.651, 0.181, 6.044], [6.735, 7.722, 7.349], [9.37, 0.597, 7.795], [8.753, 5.154, 15.207], [8.494, 4.187, 7.489], [1.124, 5.967, 8.267], [9.398, 8.479, 6.842], [2.342, 7.92, 7.12], [1.857, 1.486, 6.754], [9.9, 3.637, 10.09], [4.634, 1.066, 9.802], [9.585, 0.312, 14.96], [7.746, 2.258, 11.776], [7.057, 4.287, 8.189], [4.605, 4.939, 12.428], [2.818, 5.676, 6.05], [5.484, 4.293, 8.534], [2.919, 3.176, 11.523], [4.62, 2.615, 6.277], [8.17, 0.663, 5.607], [8.886, 5.684, 7.072], [7.488, 6.289, 15.035], [0.071, 6.665, 13.274], [6.552, 6.369, 16.332], [1.88, 10.378, 6.522], [2.308, 8.0, 13.088], [0.527, 2.572, 10.455], [1.246, 6.006, 9.943], [4.791, 5.529, 7.739], [3.792, 4.477, 11.102], [6.772, 5.806, 13.659], [1.972, 9.331, 7.755], [1.638, 6.504, 6.801], [8.515, 3.337, 10.843], [1.01, 1.777, 12.887], [5.9, 4.466, 13.302], [9.27, 1.555, 6.472], [6.573, 7.714, 5.73], [1.013, 7.372, 10.832], [0.367, 1.914, 6.195], [4.869, 4.063, 5.544], [6.931, 1.13, 10.914], [4.868, 2.918, 7.878], [9.285, 6.987, 6.19], [3.149, 9.836, 8.747], [6.73, 3.234, 12.618], [9.59, 3.572, 8.517], [6.321, 9.27, 5.257], [5.677, 0.131, 10.626], [9.541, 9.507, 8.098], [2.273, 0.763, 10.807], [3.066, 2.214, 5.957], [2.73, 5.498, 10.406], [0.346, 6.641, 5.799], [4.945, 4.595, 19.72], [8.369, 4.804, 19.657], [0.678, 4.445, 15.151], [3.106, 0.704, 22.311], [9.85, 4.068, 18.34], [8.355, 9.796, 21.832], [7.961, 9.616, 19.552], [6.604, 7.391, 23.846], [3.056, 1.508, 18.564], [3.126, 6.093, 15.628], [10.176, 5.671, 20.25], [3.102, 7.033, 17.453], [10.105, 5.952, 22.322], [3.101, 4.577, 23.796], [8.358, 3.287, 23.419], [8.307, 7.692, 14.974], [4.856, 8.538, 23.417], [6.42, 0.412, 20.261], [1.356, 7.068, 22.03], [4.854, 1.822, 22.026], [4.856, 7.07, 22.028], [3.103, 9.828, 23.779], [6.323, 0.016, 16.376], [8.083, 9.594, 15.73], [4.452, 2.772, 19.231], [6.595, 5.772, 20.228], [4.375, 9.381, 14.713], [9.903, 8.843, 19.648], [10.104, 7.39, 23.845], [3.105, 5.951, 22.323], [4.87, 0.178, 18.405], [1.324, 4.592, 19.524], [4.803, 8.256, 17.163], [0.477, 1.988, 16.602], [6.604, 5.954, 22.32], [6.581, 1.797, 18.078], [10.109, 2.137, 23.839], [7.081, 9.945, 13.968], [8.355, 8.541, 23.417], [5.409, 3.956, 14.746], [8.36, 4.546, 21.84], [1.359, 1.821, 22.02], [1.351, 9.793, 21.832], [1.551, 10.302, 14.432], [6.608, 9.833, 23.789], [9.993, 9.259, 16.792], [4.861, 9.794, 21.833], [10.11, 4.58, 23.797], [1.596, 9.144, 19.778], [3.105, 2.134, 23.846], [4.825, 6.016, 18.25], [1.403, 0.014, 18.434], [4.851, 4.544, 21.84], [4.855, 3.287, 23.421], [4.809, 1.486, 14.218], [6.606, 4.58, 23.791], [0.936, 0.093, 16.369], [9.599, 3.358, 16.533], [9.837, 7.624, 17.917], [3.087, 5.416, 20.191], [8.354, 7.07, 22.028], [10.107, 0.702, 22.313], [6.605, 2.14, 23.842], [1.356, 8.537, 23.417], [6.605, 0.705, 22.314], [3.108, 7.388, 23.848], [10.105, 9.831, 23.788], [8.357, 1.821, 22.026], [7.8, 8.577, 17.666], [3.504, 8.461, 19.573], [1.358, 3.286, 23.418], [1.356, 4.542, 21.837], [5.475, 10.451, 13.704], [6.409, 7.096, 18.033], [4.664, 9.962, 16.686], [6.21, 8.454, 19.598], [2.636, 8.934, 14.518], [8.226, 0.645, 18.443], [7.868, 2.594, 16.698], [3.162, 0.482, 16.644], [4.857, 9.653, 19.936], [5.079, 2.364, 16.81], [10.489, 9.262, 12.452], [8.851, 1.412, 12.607], [8.234, 6.325, 18.356], [2.292, 8.529, 16.195], [0.197, 6.696, 16.371], [10.283, 0.44, 13.265], [3.198, 0.351, 20.258], [2.311, 4.596, 15.903], [2.163, 4.948, 17.661], [10.303, 6.019, 14.855], [1.687, 2.721, 19.347], [5.008, 10.197, 12.05], [1.361, 7.471, 18.591], [6.952, 3.437, 19.218]]}, "structure_after_r2SCAN": {"cell_angstrom": [10.5, 10.5, 29.0], "elements": "O O Si O O O O O O Si Si O Si Si Si O O O Si O O O Si O O O Si Si O O Si O O O Si O Si O O Si O O O O O Si O Si O Si Si O O Si Si Si O O O O O Si O O O O Si Si O O O O Hf Hf O Hf O O Hf O Hf O O Hf Hf O Hf O Hf O O O O O O Hf O O O O O Hf O Hf O O Hf Hf O O Hf O O O O O O O O O Hf O O O O Hf O O Hf Hf Hf O O Hf O Hf Hf O O O O O Hf O Ge Ti Ge O Ge O O O Ge O O O O O O Ti O Ge O Ge O O O O", "tags": "100001000111110101000100000111101001000111011101100111001001000100101010111212121111222121222211111122111121212122212122121122121111222222221122111111111111111111111111", "positions_angstrom": [[5.021, 4.25, 10.063], [2.27, 1.735, 8.342], [4.449, 5.534, 6.144], [8.019, 7.15, 5.152], [8.524, 3.012, 6.376], [0.058, 4.98, 10.472], [5.318, 6.712, 5.403], [0.569, 9.319, 8.592], [6.514, 10.289, 7.642], [3.078, 0.785, 9.419], [0.722, 7.764, 12.313], [5.91, 9.156, 9.789], [4.574, 2.55, 15.22], [1.624, 2.031, 11.45], [6.81, 8.898, 8.459], [2.989, 2.968, 15.285], [5.598, 1.404, 5.779], [8.345, 8.988, 9.058], [6.651, 0.181, 6.044], [6.735, 7.722, 7.349], [9.37, 0.597, 7.795], [8.686, 5.0, 15.041], [8.494, 4.187, 7.489], [1.124, 5.967, 8.267], [9.398, 8.479, 6.842], [2.342, 7.92, 7.12], [1.857, 1.486, 6.754], [9.877, 3.567, 10.09], [4.614, 1.066, 9.808], [9.522, 0.197, 14.892], [7.71, 2.174, 11.721], [7.057, 4.287, 8.189], [4.502, 4.81, 12.429], [2.818, 5.676, 6.05], [5.484, 4.293, 8.534], [2.827, 3.125, 11.42], [4.62, 2.615, 6.277], [8.17, 0.663, 5.607], [8.886, 5.684, 7.072], [7.433, 6.143, 14.882], [-0.034, 6.546, 13.167], [6.491, 6.14, 16.18], [1.88, 10.378, 6.522], [2.213, 7.852, 13.026], [0.434, 2.431, 10.439], [1.232, 5.947, 9.924], [4.791, 5.529, 7.739], [3.741, 4.414, 11.06], [6.719, 5.68, 13.507], [1.972, 9.331, 7.755], [1.638, 6.504, 6.801], [8.478, 3.289, 10.828], [0.97, 1.688, 12.87], [5.833, 4.337, 13.232], [9.27, 1.555, 6.472], [6.573, 7.714, 5.73], [0.939, 7.318, 10.764], [0.367, 1.914, 6.195], [4.869, 4.063, 5.544], [6.924, 1.037, 10.857], [4.868, 2.918, 7.878], [9.285, 6.987, 6.19], [3.149, 9.836, 8.747], [6.651, 3.104, 12.551], [9.59, 3.572, 8.517], [6.321, 9.27, 5.257], [5.64, 0.078, 10.589], [9.541, 9.507, 8.098], [2.242, 0.692, 10.794], [3.066, 2.214, 5.957], [2.724, 5.481, 10.384], [0.346, 6.641, 5.799], [4.794, 4.356, 19.603], [8.215, 4.58, 19.535], [0.635, 4.273, 15.004], [2.94, 0.374, 22.207], [9.709, 3.878, 18.185], [8.19, 9.465, 21.728], [7.815, 9.358, 19.438], [6.439, 7.06, 23.742], [2.921, 1.273, 18.481], [3.042, 5.949, 15.549], [10.024, 5.392, 20.155], [2.987, 6.864, 17.389], [9.94, 5.621, 22.218], [2.936, 4.247, 23.692], [8.193, 2.956, 23.315], [8.19, 7.571, 14.863], [4.691, 8.208, 23.313], [6.269, 0.114, 20.17], [1.191, 6.737, 21.926], [4.689, 1.492, 21.922], [4.69, 6.739, 21.924], [2.938, 9.497, 23.675], [6.215, -0.155, 16.28], [8.0, 9.458, 15.636], [4.313, 2.525, 19.145], [6.44, 5.47, 20.159], [4.291, 9.259, 14.627], [9.77, 8.63, 19.526], [9.938, 7.059, 23.741], [2.94, 5.62, 22.219], [4.742, -0.057, 18.306], [1.171, 4.349, 19.395], [4.717, 8.052, 17.016], [0.427, 1.836, 16.52], [6.439, 5.624, 22.216], [6.5, 1.578, 17.924], [9.944, 1.807, 23.735], [7.025, 9.846, 13.875], [8.19, 8.211, 23.313], [5.4, 3.834, 14.698], [8.195, 4.216, 21.736], [1.194, 1.491, 21.916], [1.186, 9.463, 21.728], [1.473, 10.149, 14.346], [6.442, 9.503, 23.685], [9.88, 9.07, 16.676], [4.696, 9.464, 21.729], [9.945, 4.249, 23.693], [1.428, 8.913, 19.655], [2.94, 1.804, 23.742], [4.716, 5.801, 18.13], [1.27, -0.208, 18.319], [4.686, 4.213, 21.736], [4.69, 2.956, 23.317], [4.757, 1.376, 14.119], [6.441, 4.25, 23.687], [0.82, -0.081, 16.271], [9.515, 3.158, 16.381], [9.698, 7.417, 17.778], [2.937, 5.166, 20.079], [8.189, 6.74, 21.924], [9.942, 0.372, 22.209], [6.44, 1.81, 23.738], [1.19, 8.207, 23.313], [6.44, 0.374, 22.21], [2.943, 7.057, 23.744], [9.94, 9.501, 23.684], [8.192, 1.491, 21.922], [7.67, 8.38, 17.523], [3.351, 8.214, 19.374], [1.193, 2.956, 23.314], [1.19, 4.212, 21.733], [5.413, 10.34, 13.636], [6.262, 6.898, 17.835], [4.553, 9.777, 16.578], [6.066, 8.181, 19.468], [2.558, 8.786, 14.443], [8.108, 0.396, 18.355], [7.821, 2.319, 16.554], [3.059, 0.32, 16.549], [4.722, 9.374, 19.809], [5.011, 2.205, 16.708], [10.399, 9.158, 12.396], [8.808, 1.339, 12.565], [8.078, 6.153, 18.297], [2.198, 8.371, 16.116], [0.082, 6.513, 16.243], [10.228, 0.34, 13.199], [3.034, 0.068, 20.153], [2.251, 4.436, 15.794], [2.059, 4.746, 17.552], [10.258, 5.826, 14.718], [1.541, 2.488, 19.244], [4.95, 10.112, 11.987], [1.199, 7.238, 18.484], [6.825, 3.22, 19.041]]}, "run_times": ["melt and quench of 2 cells with the learned potential PET-MAD, 64 runs (168 atoms): 2,478 to 6,967 s each on 4 vCPUs (AMD EPYC, Intel Xeon).", "r²SCAN relaxation, 127 runs (168 atoms): 91 to 1,007 s each on 16 vCPUs (AMD EPYC, Intel Xeon).", "HSE06 single point, 4 runs (168 atoms): 656 to 1,028 s each on 16 vCPUs (AMD EPYC, Intel Xeon)."]}